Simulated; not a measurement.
{"formula": "Ca5Te4S", "space_group": "Immm", "property": "Seebeck coefficient against doping and temperature", "of": {"carriers": "holes"}, "method": {"name": "Boltzmann equation at a constant relaxation time, on HSE06's bands with spin–orbit coupling, as our own script fitted them to its levels and r²SCAN's", "program": "The DFT code and BoltzTraP2 26.3.1", "known_error": "In our only tests with gaps over 1 eV in r²SCAN, on three oxides and TiCoSb, whose gaps reach 2.2 eV, it fell short of all 14 measured coefficients, typically by a third. Our checks add no k-points between the lines that a note describes, so a value can occasionally be off by several times what they show, above all where many bands cross near an edge, as in a supercell."}, "notes": ["Each mass is that of one parabolic band with as many holes and the same conductivity or Seebeck coefficient.", "The values without an axis are for grains of all orientations side by side.", "While one sign of carrier conducts, the coefficient depends on how the relaxation time changes with energy, and not on its length. The second set of values has scattering in proportion to the density of states, which in doped crystals missed measurements by more, nearly always falling short, and sometimes had the wrong sign.", "Doping only moves the Fermi level in the static crystal's bands, which is crude at 10²¹ per cm³. Phonon drag and polarons are left out, and whether the crystal can be so doped or so heated isn't calculated.", "The remaining notes are on the crystal's structure and ground state.", "The gap in r²SCAN+rVV10 is typically 20 to 30% too narrow, by our tests.", "With spin–orbit coupling a gap in r²SCAN+rVV10 is usually too narrow, so it needn't be nearer the real one than the gap without."], "structure": {"cell": {"a": 4.369, "b": 6.245, "c": 22.054}, "sites": [["Ca", "2a", 0, 0, 0], ["Ca", "4i", 0, 0, 0.2027], ["Ca", "4i", 0, 0, 0.4117], ["Te", "4j", 0.5, 0, 0.0993], ["Te", "4j", 0.5, 0, 0.3052], ["S", "2d", 0.5, 0, 0.5]], "relaxed_in": "r²SCAN+rVV10", "starting_structure": "a calculated one from the Alexandria database"}, "values": {"net_doping_per_cm3": [1e+18, 1e+19, 1e+20, 1e+21], "seebeck_coefficient_microvolt_per_K": {"300 K": [379, 193, 70, 22], "600 K": [488, 295, 137, 44], "900 K": [560, 364, 189, 66]}, "seebeck_coefficient_with_scattering_by_density_of_states_microvolt_per_K": {"300 K": [319, 136, 19, 5], "600 K": [412, 219, 61, 10], "900 K": [474, 278, 105, 17]}, "seebeck_coefficient_by_axis_microvolt_per_K": {"a": {"300 K": [379, 193, 66, 21], "600 K": [484, 290, 129, 44], "900 K": [552, 357, 181, 67]}, "b": {"300 K": [379, 195, 80, 24], "600 K": [501, 309, 156, 49], "900 K": [581, 386, 210, 73]}, "c": {"300 K": [378, 193, 66, 17], "600 K": [483, 290, 128, 26], "900 K": [549, 353, 175, 36]}}, "conductivity_over_relaxation_time_1e18_per_ohm_m_s": {"300 K": [0.068, 0.65, 4.9, 29], "600 K": [0.055, 0.54, 4.5, 28], "900 K": [0.046, 0.45, 4.1, 27]}, "conductivity_over_relaxation_time_by_axis_1e18_per_ohm_m_s": {"a": {"300 K": [0.12, 1.1, 8.1, 41], "600 K": [0.092, 0.9, 7.3, 41], "900 K": [0.075, 0.74, 6.4, 39]}, "b": {"300 K": [0.052, 0.49, 3.9, 33], "600 K": [0.044, 0.43, 3.9, 32], "900 K": [0.04, 0.39, 3.7, 31]}, "c": {"300 K": [0.037, 0.35, 2.6, 12], "600 K": [0.029, 0.28, 2.3, 12], "900 K": [0.023, 0.23, 2.0, 11]}}, "undoped_seebeck_coefficient_microvolt_per_K": {"900 K": -263}, "undoped_seebeck_coefficient_with_scattering_by_density_of_states_microvolt_per_K": {"900 K": 236}, "undoped_seebeck_coefficient_by_axis_microvolt_per_K": {"a": {"900 K": 7}, "b": {"900 K": -432}, "c": {"900 K": -528}}, "undoped_conductivity_over_relaxation_time_1e18_per_ohm_m_s": {"900 K": 2.3e-05}, "undoped_conductivity_over_relaxation_time_by_axis_1e18_per_ohm_m_s": {"a": {"900 K": 2.9e-05}, "b": {"900 K": 2.3e-05}, "c": {"900 K": 1.5e-05}}, "undoped_carriers_of_each_sign_per_cm3": {"900 K": 200000000000000.0}, "fermi_level_below_the_valence_band_top_eV": {"300 K": [-0.05, 0.02, 0.15, 0.46], "600 K": [-0.16, -0.04, 0.12, 0.46], "900 K": [-0.31, -0.12, 0.08, 0.44]}, "conductivity_mass_in_electron_masses": {"300 K": [0.41, 0.43, 0.58, 0.97], "600 K": [0.51, 0.53, 0.63, 1.0], "900 K": [0.61, 0.62, 0.7, 1.0]}, "seebeck_mass_in_electron_masses": {"300 K": [0.41, 0.42, 0.51, 0.72], "600 K": [0.48, 0.49, 0.58, 0.73], "900 K": [0.56, 0.57, 0.62, 0.75]}, "highest_power_factor_over_relaxation_time_1e10_W_per_m_K2_s": {"300 K": 2.7, "600 K": 8.9, "900 K": 16}, "doping_at_that_power_factor_per_cm3": {"300 K": 3e+20, "600 K": 2e+20, "900 K": 3e+20}, "seebeck_coefficient_at_that_power_factor_microvolt_per_K": {"300 K": 50, "600 K": 98, "900 K": 130}, "with_a_coefficient_of_at_least_100_microvolt_per_K": {"highest_power_factor_over_relaxation_time_1e10_W_per_m_K2_s": {"300 K": 2.6, "600 K": 8.9}, "doping_at_that_power_factor_per_cm3": {"300 K": 2e+19, "600 K": 2e+20}, "seebeck_coefficient_at_that_power_factor_microvolt_per_K": {"300 K": 136, "600 K": 101}}, "gap_of_these_bands_eV": 2.0}, "ground_state": {"method": "r²SCAN+rVV10", "program": "dft", "energy_above_hull_meV_per_atom": 41, "magnetic_order": "none"}, "notes_on_the_results": {"notes": ["The bands are r²SCAN's, corrected by a fit to HSE06's own levels at 36 k-points. Near the edges the fit misses a point that is left out of it by about 2 meV, on average.", "The bands have a gap of 2.00 eV, against a gap of 1.63 eV in r²SCAN with spin–orbit coupling.", "Within 0.3 eV of their top, the valence bands have maxima at Γ (one valley) and at Γ (one valley, 0.21 eV lower).", "The sums count the calculated bands' states within 1.2 eV of the band edges, with BoltzTraP2's limit on the Fermi function's argument (fd._FD_XMAX) set to 60. For the second set, our script finds the mean squared velocity at each energy in bins of 0.005 meV, on up to eight randomly shifted k-meshes.", "BoltzTraP2 interpolated the bands from 660 k-points that symmetry leaves distinct, and misses further points near the edges by about 1 meV. The crystal's lattice planes lie up to 11.0 Å apart, so each k-point near a band edge was put on a line of 16 across the zone, at right angles to those planes. As a check, the sums were repeated with lines of half as many, and with a Fourier series that is smoother from one line to the next, each time with other random shifts. That changes the given tables of Seebeck coefficients and conductivities by 1% or less, with a coefficient's size taken as at least 86 μV/K and at most 500.", "The undoped values hang on the gap, and the coefficient above all on the assumption that electrons and holes have the same relaxation time. At 900 K the two sets disagree even in its sign, so the bands alone don't settle it. At 900 K they hold only for a perfect crystal, since a real one's defects can outnumber so few carriers. At 300 and 600 K so few carriers cross the gap that they aren't given.", "The highest power factor is sought among the dopings of 10¹⁷ to 10²¹ per cm³ that give the coefficient the carriers' own sign, and leave the Fermi level within 0.5 eV of the gap. At 300 and 600 K its coefficient is under 100 μV/K in size, so the carriers' own conduction of heat would leave a poor thermoelectric."]}, "run_times": {"this_property": ["r²SCAN single point, 2 runs (10 atoms): 8 s (36 k-points) and 21 s (120 k-points) on 4 vCPUs (AMD EPYC).", "r²SCAN single point with band energies, 2 runs (10 atoms, 36 k-points): 10 s (bands at 13 k-points) and 18 s (bands at 62 k-points) on 4 vCPUs (AMD EPYC).", "r²SCAN+SOC single point with band energies, 4 runs (10 atoms, 36 k-points): from 13 s (bands at 6 k-points) to 1.8 min (bands at 119 k-points) on 16 vCPUs (Intel Xeon), summing to 3.3 min.", "Gaussian-process model of a hybrid's correction to the bands, 3 runs: 1 to 2 s each on 4 vCPUs (AMD EPYC), summing to 4 s.", "HSE06+SOC single point with band energies, 2 runs (10 atoms, 15 k-points, light settings): 2.5 min (bands at 18 k-points) and 3.2 min (bands at 12 k-points) on 16 vCPUs (Intel Xeon).", "r²SCAN+SOC single point with band energies, 4 runs (10 atoms, 36 k-points, bands at 112 k-points): 40 s to 1.7 min each on 16 vCPUs (Intel Xeon), summing to 3.8 min.", "BoltzTraP2, band interpolation and Boltzmann transport, 3 runs (10 atoms, 9 bands): from 10 s (354 irreducible k-points) to 15 s (660 irreducible k-points) on 4 vCPUs (AMD EPYC), summing to 36 s.", "BoltzTraP2, band interpolation and search for valleys (10 atoms, 9 bands, 218 irreducible k-points): 4 s on 4 vCPUs (AMD EPYC).", "Together these used 3.5 vCPU-hours."]}}